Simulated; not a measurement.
{"formula": "CdSn0.5Si0.5As2", "space_group": "I-42d", "property": "random alloy", "of": {"alloy": "CdSn1-xSixAs2", "x": 0.5}, "method": {"name": "r²SCAN+rVV10 on a special quasirandom cell of 80 atoms, at 0 K and without the entropy of mixing; the gap is HSE06's without spin–orbit coupling, self-consistent on one k-point, plus what a dense mesh adds in the end members, and with degenerate band edges averaged", "program": "The DFT code, and icet 4.0 for the arrangement", "known_error": "In our tests on 14 alloys of tetrahedral semiconductors, the gap (with spin–orbit coupling, where that was calculated) was on average 0.2 eV narrower than the measured one (mostly at low temperature); and six alloys' interaction parameters lay on average 0.03 eV from those fitted to phase diagrams, usually above."}, "notes": ["The distances are means over each shared site's 4 nearest atoms.", "The formation energy is relative to hcp Cd, diamond Si, grey Sn and grey As."], "structure": {"cell": {"a": 6, "c": 11.444}, "sites": [["Cd", "4a", 0, 0, 0], [{"Sn": 0.5, "Si": 0.5}, "4b", 0, 0, 0.5], ["As", "8d", 0.2715, 0.25, 0.125]], "relaxed_in": "r²SCAN+rVV10", "starting_structure": "one between the relaxed CdSnAs2 and CdSiAs2, both begun in the structure of CdSnAs2, which is a calculated one from the Materials Project"}, "values": {"band_gap_eV": 0.78, "band_gap_with_spin_orbit_eV": 0.73, "gap_type": "direct", "valence_top_at": "Γ", "conduction_bottom_at": "Γ", "bowing_at_this_x_eV": null, "end_members_gaps_in_this_structure_eV": {"CdSnAs2": 0.27, "CdSiAs2": 1.51}, "mixing_energy_meV_per_atom": 9.9, "interaction_parameter_eV_per_shared_site": 0.159, "formation_energy_eV_per_atom": -0.175, "density_g_per_cm3": 5.41, "volume_Å3_per_atom": 25.75, "volume_above_vegards_law_percent": -0.1, "mean_nearest_neighbour_distances_Å": {"Sn–As": 2.6, "Si–As": 2.38}}, "ground_state": {"method": "r²SCAN+rVV10", "program": "dft", "energy_above_hull_meV_per_atom": 10}, "notes_on_the_results": {"notes": ["The gap with spin–orbit coupling is HSE06's, less the 0.05 eV that the coupling takes from r²SCAN+rVV10's gap in this cell.", "The bowing has no value, since CdSnAs2's gap is so narrow that its bands may be inverted. Taken as they stand, the gaps would give 0.45 eV.", "The structure is the supercell's average, in CdSnAs2's symmetry, and the atoms lie up to 0.25 Å from its sites. A learned potential took the relaxation's first steps, and DFT finished it.", "Another structure of this formula, one from OQMD in space group I-4, lies 7 meV per atom below the crystal. That structure has a formation energy of −0.182 eV per atom and 25.8 Å³ per atom, and is listed with 8 atoms in its primitive cell. On its own mesh of k-points, that structure's gap is 0.6 eV in r²SCAN+rVV10 (a full calculation, which looks between those k-points, may find it up to 1 eV narrower, or closed)."]}, "run_times": {"this_property": ["r²SCAN+rVV10 single point, 4 runs (8 atoms): from 13 s (36 k-points, spin-polarised) to 29 s (432 k-points) on 4 vCPUs (Intel Xeon), summing to 80 s.", "r²SCAN+rVV10 relaxation (8 atoms, 75 k-points, 5 steps): 15 s on 4 vCPUs (Intel Xeon).", "r²SCAN+rVV10 relaxation (8 atoms, 200 k-points, 3 steps): 16 s on 16 vCPUs (Intel Xeon).", "r²SCAN+rVV10 single point with band energies, 2 runs (8 atoms, 200 k-points): 14 s (bands at 112 k-points) and 22 s (bands at 301 k-points) on 16 vCPUs (Intel Xeon).", "r²SCAN+rVV10 single point with band energies, 5 runs: from 10 s (8 atoms, 200 k-points, bands at 3 k-points) to 5.9 min (80 atoms, 1 k-point, bands at 5 k-points) on 4 vCPUs (Intel Xeon), summing to 6.8 min.", "r²SCAN+rVV10 single point with density of states (8 atoms, 75 k-points, 600-point k-mesh for the density of states): 29 s on 4 vCPUs (Intel Xeon).", "r²SCAN+rVV10+SOC single point with density of states (8 atoms, 75 k-points, 600-point k-mesh for the density of states): 40 s on 16 vCPUs (AMD EPYC).", "r²SCAN+rVV10+SOC single point with band energies, 2 runs: 23 s (8 atoms, 75 k-points, bands at 9 k-points) and 3.1 min (80 atoms, 1 k-point, bands at 1 k-point) on 16 vCPUs (Intel Xeon).", "r²SCAN+rVV10+SOC single point with band energies, 2 runs (8 atoms, 10 k-points, bands at 5 k-points): 39 to 48 s each on 4 vCPUs (Intel Xeon).", "The learned potential PET-MAD, first guess at the structure, which DFT may not use (8 atoms): 15 s on 4 vCPUs (AMD EPYC).", "r²SCAN+rVV10 single point, 5 runs (8 atoms): from 10 s (200 k-points) to 16 s (80 k-points) on 4 vCPUs (AMD EPYC), summing to 63 s.", "r²SCAN+rVV10 relaxation, 2 runs (8 atoms, 75 k-points): 11 s (5 steps) and 11 s (4 steps) on 4 vCPUs (AMD EPYC).", "r²SCAN+rVV10 relaxation (80 atoms, 2×2×2 k-mesh, 4 steps): 2.3 min on 16 vCPUs (AMD EPYC).", "r²SCAN+rVV10 single point with band energies, 2 runs (8 atoms, 75 k-points): 9 s (bands at 11 k-points) and 13 s (bands at 38 k-points) on 4 vCPUs (AMD EPYC).", "The learned potential PET-MAD, relaxations of the shaken end members, with the choice of their supercell (80 atoms): 70 s on 4 vCPUs (AMD EPYC).", "HSE06 single point with band energies, 2 runs (8 atoms, 75 k-points, bands at 5 k-points): 7.5 to 10 min each on 4 vCPUs (Intel Xeon).", "HSE06 single point with band energies, 2 runs (8 atoms, 10 k-points, bands at 5 k-points): 38 to 52 s each on 16 vCPUs (Intel Xeon).", "icet and the learned potential PET-MAD, search for a special quasirandom structure, and its relaxation to start DFT from (80 atoms): 2.0 min on 4 vCPUs (AMD EPYC).", "HSE06 single point with unfolded bands (80 atoms, 1 k-point, bands at 1 k-point): 15 min on 32 vCPUs (AMD EPYC).", "HSE06 single point with unfolded bands (80 atoms, 1 k-point, bands at 1 k-point): 28 min on 60 vCPUs (Intel Xeon).", "Together these used 41 vCPU-hours.", "Of these, the runs added for a random alloy's supercell (methods run: r²SCAN+rVV10, a learned potential, HSE06, r²SCAN+rVV10+SOC) used 41 vCPU-hours.", "A calculation may also rest on runs that weren't added for it.", "Its runs, timed or not, include those on its pure end members."]}}